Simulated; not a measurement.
{"formula": "C6H7ClN2O2", "space_group": "P-1", "property": "refractive index and optical absorption", "method": {"name": "r²SCAN+rVV10 by independent particles, moved to HSE06's gap, without excitons, local fields, phonons or spin–orbit coupling", "program": "dft", "known_error": "In our tests on three crystals of molecules or rare-gas atoms the refractive index was 6 to 9% too high, partly because their relaxed cells are denser than the measured ones."}, "notes": ["Local fields, which are strong in a molecule or a molecular ion, would lower the index most along its bonds, and can halve the birefringence, though they hardly changed a carbonate's.", "The onsets rest on HSE06's gap, which is too narrow in such crystals, and leave out excitons, which lower a real edge and so take back much of that error, or reverse it. In our two tests, that gap lay 0.3 and 0.4 eV above the measured edge of absorption.", "Coordinates of k are in the reciprocal axes of the conventional cell.", "The remaining notes are on the crystal's structure and ground state.", "In a crystal of molecules, the gap in r²SCAN+rVV10 was typically 35 to 45% narrower than by G₀W₀ in our tests."], "values": {"refractive_index_at_long_wavelengths": 1.77, "electronic_permittivity": 3.13, "refractive_index_at_589_nm": 1.83, "refractive_index_at_589_nm_by_polarisation": {"nearly perpendicular to the ac plane": 1.5, "at 9° from a": 1.83, "at 9° from c": 2.09}, "birefringence_at_long_wavelengths": 0.505, "birefringence_at_589_nm": 0.59, "abbe_number": 17, "onset_of_direct_absorption_at_1_per_μm_eV": 4.12, "onset_above_band_gap_eV": 0.11, "onset_of_direct_absorption_at_10_per_μm_eV": 4.15, "direct_absorption_at_589_nm_per_μm": 0, "efficiency_of_an_ideal_solar_cell_0.5_μm_thick_by_direct_absorption_percent": 0.0}, "structure": {"cell": {"a": 6.831, "b": 6.682, "c": 8.981, "alpha": 102.81, "beta": 90.67, "gamma": 112.65}, "sites": [["C", "2i", 0.0013, 0.2651, 0.3188], ["C", "2i", 0.0549, 0.73, 0.8264], ["C", "2i", 0.0848, 0.2639, 0.0595], ["C", "2i", 0.1975, 0.2535, 0.3556], ["C", "2i", 0.2593, 0.2478, 0.5116], ["C", "2i", 0.328, 0.2453, 0.2414], ["H", "2i", 0.1036, 0.735, 0.1152], ["H", "2i", 0.1045, 0.7313, 0.5924], ["H", "2i", 0.1397, 0.2615, 0.8328], ["H", "2i", 0.2044, 0.7229, 0.859], ["H", "2i", 0.3721, 0.2403, 0.0149], ["H", "2i", 0.4783, 0.2313, 0.2586], ["H", "2i", 0.4733, 0.2157, 0.6316], ["O", "2i", 0.1523, 0.2666, 0.6178], ["O", "2i", 0.4408, 0.2212, 0.5241], ["N", "2i", 0.0424, 0.2699, 0.9167], ["N", "2i", 0.2702, 0.2491, 0.0993], ["Cl", "2i", 0.4447, 0.7967, 0.1557]], "relaxed_in": "r²SCAN+rVV10", "starting_structure": "a measured one from the Crystallography Open Database"}, "ground_state": {"method": "r²SCAN+rVV10", "program": "dft", "energy_above_hull_meV_per_atom": 160, "magnetic_order": "none"}, "notes_on_the_results": {"notes": ["Every transition is moved up by 0.81 eV, which makes the least direct gap 4.12 eV, as in HSE06. The band gap in HSE06 is 4.01 eV, and without phonons nothing is absorbed between the two.", "The transition across r²SCAN+rVV10's least direct gap, at a point near k = (−0.36, 0.22, 0.31), is weak: its Kane energy 2|p|²/m is 0.71 eV, as a mean over polarisations. The first transition at that point whose mean Kane energy is 1 eV or more lies 2.27 eV higher. But absorption is strong just above that gap, so the transition across the least direct gap doesn't describe the edge.", "Some polarisation reaches 1 per μm at 4.12 eV, and at 4.44 eV all of them do, a spread of 0.32 eV. The first polarisation lies at 44° from a and the last nearly perpendicular to the ac plane, 86° apart.", "Up to 11 eV, the mean ε₂, smoothed by 0.1 eV, has peaks of 5.8 at 4.6 eV, 2.0 at 6.5 eV, 2.6 at 7.0 eV and 1.9 at 9.1 eV."]}, "run_times": {"this_property": ["HSE06 single point with band energies (36 atoms, 18 k-points, bands at 8 k-points): 12 s on 16 vCPUs (AMD EPYC).", "r²SCAN+rVV10 single point with independent-particle optics (36 atoms, 60 k-points, 149 bands, k·p interpolation between the k-points): 26 s on 16 vCPUs (AMD EPYC).", "r²SCAN+rVV10 single point with independent-particle optics (36 atoms, 60 k-points, 1 k-point for the optics, 51 empty bands): 16 s on 16 vCPUs (AMD EPYC).", "Together these used 14 vCPU-minutes."]}}